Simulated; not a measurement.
{"step": "HfCpCl2* → HfCl2* + (Cp)*", "abbreviations": {"Cp": "cyclopentadienyl, C5H5"}, "face": "HfSi(210)", "about": "Part of a network of reactions for the thermal atomic layer deposition of HfSi on itself. The slab was cut from the crystal at rev-vdW-DF2's lattice (a = 6.878, b = 3.778, c = 5.234 Å), and is 6.0 Å thick, with its lowest 42% of atoms held and Si outermost. In rev-vdW-DF2 it had the lowest surface energy of 39 endings of 9 low-index faces that aren't polar, each in its smallest cell, at chemical potentials midway between those of the film's equilibria with its two neighbouring solids. In rev-vdW-DF2's tests of this slab with Cl, CO and an adatom, a finer k-mesh than the energies' moved an energy of adsorption by up to 0.004 eV (0.2%), a wider cell (where the site was the same) by 0.009 eV (0.5%), and more held layers by 0.07 eV (4.1%), where the percentages are of those energies' mean size.", "method": "Plane-wave PAW DFT in our DFT code. rev-vdW-DF2 made the structures and vibrations, from starts that learned potentials proposed, and r²SCAN+rVV10, optB88-vdW and RPBE are single points on those structures. optB88-vdW is close kin to rev-vdW-DF2, so their agreement shows little, and RPBE has no dispersion, so it binds large fragments too weakly. A star marks what is adsorbed. Each fragment is alone in its cell on a clean face, where a film that grows is crowded and rough. Energies are electronic, with no zero-point energy unless they say so. The slab is Hf24Si24, with its lowest 20 atoms held, in a cell of 1.07 nm² by 25 Å, with a dipole correction. Its k-mesh is 2×2 shifted for structures and 3×3 for energies, which are extrapolated from a Gaussian smearing of 0.2 eV. Each energy had a search for lower electronic states. rev-vdW-DF2's also tested for a magnet, and the other methods have spin only where it found one. Wavenumbers are with the slab held still, so by the reduced mass the stretch of a bond to one of its atoms is too low, by up to about half where that atom is much the lighter. Reactants and products are each at their lowest found, and apart, from runs that aren't among those timed here. Atoms count as bonded within 1.22 times the sum of their covalent radii plus 0.1 Å, and hollows of different stacking aren't told apart.", "search": "The learned potential PET-MAD began 32 scans, and refined the lowest. Another learned potential climbed from 32 copies of the lowest tops. DFT tried 1 of the lowest paths, and a lower one may exist. Moves between sites and conformers are taken to be faster than the step. One calculator jumped between all these structures, which is the likely cause of any warning on its trajectory's energy.", "known_errors": ["Against 15 barriers of small molecules on Ru, Rh, Ir and NiAl, derived from measurements (three are those of functionals that match molecular beams, one of them RPBE), the mean absolute error was 0.41 eV (46% of the mean size) in rev-vdW-DF2, 0.50 (55%) in r²SCAN+rVV10, 0.35 (39%) in optB88-vdW and 0.16 (18%) in RPBE. On average rev-vdW-DF2 put the 7 from the gas 0.56 eV (77%) too low, the 5 splittings on the surface 0.29 eV (31%) too low and the 3 recombinations 0.28 eV (22%) too high. In rev-vdW-DF2, 29 differences between them of over 0.2 eV (0.87 on average) were 58% off, and 86% had the right sign. So rev-vdW-DF2 missed our pass mark (0.2 eV and 25%, with differences under 50% off and 85% right in sign). RPBE met it. Trends between faces are barely tested. No measured case had a halogen, a precursor or a large ligand, or was on Mo or a silicide.", "In all 26 whole reactions that were checked against tabulated enthalpies (of metal halides, carbonyls and RuO₄), all four methods put the way from the gaseous precursor to the film too far uphill, by a mean 1.6 to 1.9 eV a molecule (47% to 57% of the mean size). Their spread doesn't show this error, and how it's shared among the steps is unknown.", "A random 162 steps were searched again on PET-MAD alone, about three times as hard and from another seed. In rev-vdW-DF2 its top was over 0.1 eV lower (about 14% of a typical barrier) in 24, and that much higher in 11. Only 10 of the lower ones were converged saddles that lead to the products, and those were at most 0.5 eV lower.", "As a test of the program alone, VASP made r²SCAN+rVV10 single points on the same structures for 1099 steps of smaller fragments without spin. Its barriers differed from our DFT code's by a mean 0.004 eV (0.6% of their mean size), and by at most 0.03."], "outcome": "The top is a saddle that was converged on DFT's forces, with a negative curvature along its mode. DFT relaxations from its two sides gave the structures before and after it. Those could stop at 0.05 eV/Å, so either may be a shelf and no true minimum. It's the highest point of a path of several stages, not all of which DFT followed.", "top_above_the_reactants_eV": {"rev-vdW-DF2": 1.42, "r²SCAN+rVV10": 1.61, "optB88-vdW": 1.39, "RPBE": 1.54, "range": "0.22 eV, 15% of their mean size (0.22 eV without RPBE)"}, "reaction_energy_eV": {"rev-vdW-DF2": 0.82, "r²SCAN+rVV10": 1.03, "optB88-vdW": 0.84, "RPBE": 0.93, "range": "0.21 eV, 23% of their mean size (0.21 eV without RPBE)", "signs": "agree"}, "rates": {"about": "By transition-state theory, at kT/h over the highest in free energy of the top and the two sides, with no tunnelling, diffusion or count of equivalent paths. Where two fragments meet, a constant is per site, and is to be multiplied by both coverages. The adsorbate's atoms vibrate harmonically on a rigid slab, with imaginary modes and those under 50 cm⁻¹ raised to that, which understates the entropy of what is loosely bound.", "°C": [200, 300, 400], "forward": {"rev-vdW-DF2_zero_point_change_to_the_top_eV": -0.07, "rev-vdW-DF2_prefactor_over_the_top_at_300_°C_per_s": "1.0e+13", "log10_rate_constant_per_s": {"rev-vdW-DF2": [-1.4, 1.1, 3.0], "r²SCAN+rVV10": [-3.4, -0.5, 1.6], "optB88-vdW": [-1.1, 1.5, 3.2], "RPBE": [-2.7, 0.1, 2.1], "range": [2.3, 2.0, 1.6], "range_without_RPBE": [2.3, 2.0, 1.6]}}, "backward": {"rev-vdW-DF2_zero_point_change_to_the_top_eV": -0.06, "rev-vdW-DF2_prefactor_over_the_top_at_300_°C_per_s": "9.2e+12", "log10_rate_constant_per_s": {"rev-vdW-DF2": [7.1, 8.2, 8.9], "r²SCAN+rVV10": [7.5, 8.5, 9.2], "optB88-vdW": [7.7, 8.7, 9.4], "RPBE": [7.1, 8.2, 8.9], "range": [0.6, 0.5, 0.5], "range_without_RPBE": [0.6, 0.5, 0.5]}}}, "in_rev-vdW-DF2": {"apart": {"HfCpCl2*": "Hf to 3 Hf and 2 Si; Cl to 1 Hf (×2)", "HfCl2*": "Hf to 3 Hf and 2 Si; Cl to 1 Hf (×2)", "(Cp)*": "C to 1 Hf (×5)"}, "along_the_path": {"before": {"eV_against_the_top_on_the_structures_mesh": -0.71, "parting_Hf1–C4_Å": 2.34, "bonded": "Hf to 3 Hf and 2 Si; C to 1 Hf; Cl to 1 Hf (×2)"}, "top": {"eV_against_the_top_on_the_structures_mesh": 0.0, "parting_Hf1–C4_Å": 3.26, "bonded": "Hf to 4 Hf and 2 Si; C to 1 Hf (×2); Cl to 1 Hf (×2)"}, "after": {"eV_against_the_top_on_the_structures_mesh": -0.73, "parting_Hf1–C4_Å": 4.21, "bonded": "Hf to 3 Hf and 2 Si; C to 1 Hf (×5); Cl to 1 Hf (×2)"}}, "at_the_top": {"bonds_to_the_slab_Å": {"Hf1–Si(s)": [2.54, 2.72], "Hf1–Hf(s)": [3.07, 3.29, 3.42, 3.74], "C8–Hf(s)": [2.52], "C10–Hf(s)": [2.51], "Cl12–Hf(s)": [2.71], "Cl13–Hf(s)": [2.68]}, "own_bonds_Å": {"C2–C4": 1.41, "C4–C6": 1.41, "C6–C8": 1.43, "C2–C10": 1.42, "C8–C10": 1.43, "Hf1–Cl12": 2.44, "Hf1–Cl13": 2.45}, "bader_charge_e": -0.49, "bader_charges_e": {"Hf1": 1.42, "C2": -0.08, "C4": -0.09, "C6": -0.07, "C8": -0.21, "C10": -0.22, "Cl12": -0.68, "Cl13": -0.7}, "work_function_eV": {"clean": 4.4, "with_it": 4.32}, "d_band_centre_of_the_bonded_atoms_when_clean_eV": 1.41, "largest_move_of_a_slab_atom_Å": 0.37, "wavenumbers_cm-1": "79i 51 56 69 77 85 96 122 133 143 150 155 269 281 296 576 589 708 720 744 809 813 823 858 982 992 1025 1045 1111 1228 1328 1334 1398 1417 3011 3107 3117 3122 3131", "structure_Å": "Hf1 0.00 0.00 1.45; C2 -3.73 -1.29 2.55; H3 -4.16 -0.29 2.53; C4 -2.41 -1.63 2.92; H5 -1.67 -0.93 3.32; C6 -2.25 -3.02 2.79; H7 -1.33 -3.59 2.98; C8 -3.50 -3.58 2.40; H9 -3.75 -4.64 2.43; C10 -4.42 -2.50 2.25; H11 -5.51 -2.59 2.16; Cl12 1.46 -1.75 2.34; Cl13 -0.92 2.11 2.31; Si(s) -0.24 0.17 -1.07; Hf(s) -2.92 0.19 -0.87; Hf(s) 2.16 1.35 -0.83; Hf(s) -0.81 2.66 -0.31; Hf(s) 1.59 -1.89 -0.37; Si(s) -1.15 -1.93 -0.08; Hf(s) -3.61 -3.06 -0.06"}}, "run_times": ["a search for a fragment's poses with the learned potential PET-MAD (61 atoms): 568 s on 16 vCPUs (Intel Xeon).", "a search for a step's saddles with the learned potential PET-MAD (61 atoms): 1,204 s on 16 vCPUs (AMD EPYC).", "rev-vdW-DF2 search for a saddle and its ends in our DFT code, with the learned potential PET-MAD choosing the steps (61 atoms): 1,077 s on 16 vCPUs (Intel Xeon).", "rev-vdW-DF2 relaxation of a slab in our DFT code (48 atoms): 69 s on 16 vCPUs (Intel Xeon).", "rev-vdW-DF2 single point on a slab in our DFT code, with a search for lower electronic states, 3 runs (48 to 61 atoms): 46 to 686 s each on 16 vCPUs (AMD EPYC, Intel Xeon).", "r²SCAN+rVV10 single point on a slab in our DFT code, with a search for lower electronic states, 2 runs (48 to 61 atoms): 94 to 132 s each on 16 vCPUs (AMD EPYC).", "optB88-vdW single point on a slab in our DFT code, with a search for lower electronic states, 2 runs (48 to 61 atoms): 55 to 108 s each on 16 vCPUs (Intel Xeon).", "RPBE single point on a slab in our DFT code, with a search for lower electronic states, 2 runs (48 to 61 atoms): 33 to 41 s each on 16 vCPUs (AMD EPYC).", "searches for saddles and their ends with a learned potential, and not DFT (61 atoms): 34 s on one shared H100.", "rev-vdW-DF2 force constants of an adsorbate by finite differences in our DFT code, 3 runs (61 atoms): 444 to 985 s each on 16 vCPUs (AMD EPYC, Intel Xeon)."]}